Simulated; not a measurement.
{"formula": "Cs2Hg6S7", "space_group": "P4_2nm", "property": "relaxed structure and ground state", "method": {"name": "BLYP", "program": "dft", "in_general": "The crystal is relaxed with density functional theory in a plane-wave PAW code, using BLYP, a GGA functional, with spin. DFT starts from a learned potential's guess (PET-MAD or PET-OMat) where that lies near the starting structure, and from the starting structure too where the guess goes far. A few collinear magnetic orders are tried wherever a moment survives, and the relaxation keeps the starting symmetry unless such an order lowers it. All this is at 0 K, for perfectly ordered crystals, without zero-point energy, spin–orbit coupling, a Hubbard U or long-range dispersion forces."}, "values": {"volume_Å3_per_atom": 31.92, "density_g_per_cm3": 5.87, "formation_energy_eV_per_atom": -0.301, "band_gap_eV": 0.43, "least_direct_gap_eV": 0.46, "magnetic_order": "none"}, "structure": {"cell": {"a": 14.797, "c": 4.374}, "sites": [["Cs", "4c", 0.1724, 0.1724, 0], ["Hg", "4c", 0.4046, 0.4046, 0.1066], ["Hg", "8d", 0.0679, 0.6548, -0.0054], ["S", "2a", 0, 0, 0.2901], ["S", "4c", 0.3192, 0.3192, 0.473], ["S", "8d", 0.0282, 0.3122, 0.4952]], "relaxed_in": "BLYP", "starting_structure": "a measured one from the Crystallography Open Database", "before_relaxation": {"space_group": "P4_2nm", "cell": {"a": 14.063, "c": 4.189}, "sites": [["Cs", "4c", 0.1689, 0.1689, 0], ["Hg", "4c", 0.4008, 0.4008, 0.1013], ["Hg", "8d", 0.0741, 0.6525, 0.0085], ["S", "2a", 0, 0, 0.2851], ["S", "4c", 0.3172, 0.3172, 0.5038], ["S", "8d", 0.0207, 0.308, 0.5071]]}}, "measured": ["Measured at 215 K: a = 14.063 Å and c = 4.189 Å (Bugaris and Ibers, Acta Crystallographica E, 2008; COD 2219453). The relaxed volume is 15.6% larger. In the measured cell, the relaxed fractional coordinates put every atom within 0.13 Å of its measured place."], "notes_on_the_results": {"notes": ["Relaxed Cs₂Hg₆S₇: space group P4_2nm, 30 atoms in the primitive cell, 31.92 Å³ per atom, 5.87 g/cm³", "Neighbours: Cs has 7 S at 3.68 to 3.84 Å. Hg1 has 2 S at 2.40 and 2.43 Å (173° apart) [1 more S at 3.30 Å]. Hg2 has 4 S at 2.58 to 2.95 Å [HgS₄, with angles of 97 to 120°]. S1 has 2 Hg at 2.43 Å (111° apart) and 2 Cs at 3.82 Å. S2 has 4 Hg (1 at 2.40, 2 at 2.95 and 1 at 3.30 Å) and 2 Cs at 3.70 and 3.84 Å. S3 has 3 Hg (1 at 2.58, 1 at 2.65 and 1 at 2.66 Å) and 2 Cs at 3.68 and 3.70 Å. The shortest Hg–Hg distance is 3.99 Å.", "Formation energy: −0.301 eV per atom, from bcc Cs (space group Im-3m), solid Hg (space group R-3m) and orthorhombic S₈ (space group Fddd).", "Magnetism: no moments survive from a start with parallel spins.", "Band gap (BLYP): 0.43 eV, indirect, from a point near k = (0.22, 0.11, 0) to Γ. At their nearest, the two edges' k-points lie 0.11 Å⁻¹ apart. The least direct gap is 0.46 eV, at Γ. Here k is in the reciprocal axes of the conventional cell."]}, "run_times": {"this_calculation": ["BLYP single point, 3 runs (30 atoms): from 38 s (40 k-points) to 40 s (48 k-points) on 4 vCPUs (AMD EPYC), summing to 2.0 min.", "BLYP relaxation (30 atoms, 20 k-points, 7 steps): 39 s on 16 vCPUs (Intel Xeon).", "BLYP single point with band energies, 2 runs (30 atoms, 32 k-points): 28 s (bands at 11 k-points) and 58 s (bands at 42 k-points) on 16 vCPUs.", "Together these used 41 vCPU-minutes."]}}